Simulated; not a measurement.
{"formula": "ScAsO4", "space_group": "I4_1/amd", "property": "point defect", "of": {"defect": "interstitial H"}, "method": {"name": "HSE06 supercell at one k-point, with the atoms held where r²SCAN left them after a search in PBEsol, and corrected for its size", "program": "VASP 6.6.1, with our DFT code for the band gap and the permittivities, and pydefect 0.10.1 for the correction", "known_error": "Hydrogen's levels were 0.09 eV from measured ones on average in eight semiconductors, though in wide gaps it came out deep where a shallow state is also seen."}, "notes": ["Charges from +1 to −1 were calculated, in a supercell of 72 atoms whose images lie 9.5 Å apart. There, at one mean-value k-point, away from Γ, VASP relaxed ten defect structures with PBEsol, and then, with r²SCAN, the best at each charge that the defect held. A relaxation stops, often at its first step in the second functional, once it is predicted to gain under 4 meV more in the first or 8 meV in the second, and that gain is counted. One that runs out of steps may have up to 50 meV left. The size correction (after Kumagai and Oba) uses a static permittivity of 11.9 to 14.4 by axis.", "Only its likeliest places were calculated, so a lower one may have been missed. Only the nearest neighbours are listed, so longer bonds may be left out.", "The remaining notes are on the crystal's structure and ground state.", "The gap in r²SCAN is typically 20 to 30% too narrow, by our tests."], "caution": "Some of these results are doubtful; see the notes after them.", "structure": {"origin_choice": 2, "cell": {"a": 6.725, "c": 6.119}, "sites": [["Sc", "4a", 0, 0.75, 0.125], ["As", "4b", 0, 0.25, 0.375], ["O", "16h", 0, 0.0631, 0.1918]], "relaxed_in": "r²SCAN", "starting_structure": "a calculated one from the Materials Project"}, "values": {"host_band_gap_eV": 6.0, "stable_charges": [1, -1], "further_charges_may_be_stable": true, "transition_levels": [{"charges": "+1/-1", "above_valence_band_eV": 4.49, "below_conduction_band_eV": 1.51}]}, "ground_state": {"method": "r²SCAN", "program": "our DFT code", "energy_above_hull_meV_per_atom": 0, "magnetic_order": "none"}, "notes_on_the_results": {"notes": ["VASP then ran HSE06 on three of the defect's structures and on the perfect cell, with the atoms held. Those are the states that were stable in r²SCAN or might become so, and the hybrid hasn't tested any other charge. The valence-band top is the perfect cell's highest level, moved by r²SCAN's step from its k-point to the true top, and the gap of 6.0 eV is HSE06's by our DFT code.", "As the Fermi level rises through the gap, the defect's charge goes from +1 to −1. (+1/−1) lies 4.49 eV above the valence-band top and 1.51 eV below the conduction-band bottom. It takes more than one electron at once, but there the charge 0 lies 0.06 eV higher, so near that a negative U isn't shown.", "Counting from the valence-band top, the study from r²SCAN's energies, in the same gap, has (+1/−1) at 4.34 eV.", "At a charge of +1, it has 1 O at 1.03 Å. At a charge of −1, it has 1 As at 1.49 Å.", "HSE06 often makes so wide a gap too narrow, by a few tenths of an eV or, in the widest, by over 2 eV, so levels may lie further from one edge or both than is given, and one just inside the true gap may be missed."]}, "run_times": {"this_property": ["Our DFT code, r²SCAN single point (12 atoms, 4×4×4 k-mesh): 9 s on 4 vCPUs (Intel Xeon Platinum 8488C).", "Our DFT code, HSE06 single point with band energies (12 atoms, 32 k-points, bands at 1 k-point): 15 s on 16 vCPUs (AMD EPYC).", "Our DFT code, r²SCAN single point with band energies (12 atoms, 5×5×5 k-mesh, bands at 4 k-points): 7 s on 4 vCPUs (AMD EPYC).", "Our DFT code, r²SCAN DFPT Γ-point phonons, permittivity and Born charges with their ground state (12 atoms, 4×4×4 k-mesh, further k-points of its own for the field's response): 42 s on 4 vCPUs (Intel Xeon 6975P-C).", "pydefect, finite-size charge corrections, 13 runs: 2 to 3 s each on 4 vCPUs, summing to 28 s.", "Its runs, timed or not, include those on the perfect crystal, and the semilocal search for the defect's structures."]}}